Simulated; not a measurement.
{"formula": "InGa2Sn2", "space_group": "I4/mmm", "property": "Bader charges", "method": {"name": "r²SCAN, with Bader's analysis of the density", "program": "our DFT code", "known_error": "In our tests on over 100 crystals, our DFT code's and VASP's mean charges of an element differed by 0.01 e in the median, and by about 0.3 e at most, in perchlorates, where our DFT code's match a calculation with all the electrons."}, "notes": ["A Bader charge is not an oxidation state: in a salt it's usually smaller, and in an alloy it also counts how the atoms share the space.", "Our own script averages the atoms' charges, and gives any maximum of the density on a bond between two like atoms of a non-metal or metalloid to those atoms.", "Electrons between the atoms, as in an electride, count as an atom's unless the density has a maximum there.", "The values leave out spin–orbit coupling.", "The remaining notes are on the crystal's structure and ground state.", "r²SCAN puts grey tin, the reference for Sn, about 0.1 eV per atom too far below white tin, the metal (against the real difference in Mehl et al., arXiv:2010.07168). So a metal's formation energy can be about 0.1 eV too high for each Sn atom, as our fit to measured intermetallics also finds, with a wide scatter. That changes its energy above the hull only where elemental Sn is a competing phase."], "structure": {"cell": {"a": 4.854, "c": 10.775}, "sites": [["In", "2a", 0, 0, 0], ["Ga", "4e", 0, 0, 0.3865], ["Sn", "4d", 0, 0.5, 0.25]], "relaxed_in": "r²SCAN", "starting_structure": "a calculated one from the Alexandria database"}, "values": {"mean_charges_e": {"In": 0.36, "Ga": -0.14, "Sn": -0.04}, "mean_basin_volumes_Å3": {"In": 29.1, "Ga": 21.5, "Sn": 27.5}}, "ground_state": {"method": "r²SCAN", "program": "our DFT code", "energy_above_hull_meV_per_atom": 126, "magnetic_order": "none"}, "run_times": {"this_property": ["Our DFT code, r²SCAN single point with Bader charges (5 atoms, 800 k-points): 22 s on 4 vCPUs (Intel Xeon)."]}}